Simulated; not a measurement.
{"formula": "Hf4PTe5", "space_group": "C2/m", "property": "plasma frequency and Fermi velocity", "method": {"name": "r²SCAN+rVV10", "program": "The DFT code and BoltzTraP2 26.3.1", "known_error": "In our tests on 28 metals, its plasma frequencies missed the measured ones by 13% in the median and were mostly too high, most of all in the magnets Fe and FeSn, at 1.7 and 2.6 times the measured."}, "notes": ["BoltzTraP2 interpolated the bands from 14418 irreducible k-points. The sums over the Fermi surface are at 300 K, without spin–orbit coupling. The plasma frequency is Drude's, unscreened. All electrons are taken to have one mean free path λ, which isn't calculated. Correlations that make electrons heavier are left out."], "structure": {"cell": {"a": 17.335, "b": 3.843, "c": 7.963, "beta": 102.46}, "sites": [["Hf", "4i", 0.149, 0, 0.0723], ["Hf", "4i", 0.4992, 0, 0.2169], ["P", "2a", 0, 0, 0], ["Te", "2c", 0, 0, 0.5], ["Te", "4i", 0.3287, 0, 0.1827], ["Te", "4i", 0.334, 0, 0.6589]], "relaxed_in": "r²SCAN+rVV10", "starting_structure": "a calculated one from the Alexandria database"}, "values": {"plasma_frequency_eV": 2.23, "rms_fermi_velocity_1e5_m_per_s": 4.27, "resistivity_times_mean_free_path_1e-16_ohm_m2": 44.5, "lowest_plasma_frequency_eV": 1.07, "highest_plasma_frequency_eV": 3.3, "resistivity_times_mean_free_path_along_best_axis_1e-16_ohm_m2": 20.6, "resistivity_times_mean_free_path_along_worst_axis_1e-16_ohm_m2": 174}, "ground_state": {"method": "r²SCAN+rVV10", "program": "dft", "energy_above_hull_meV_per_atom": 28, "magnetic_order": "none"}, "notes_on_the_results": {"notes": ["The plasma frequency is 3.30 eV along b, 1.70 at 2° from a and 1.07 at 2° from the normal to the ab plane, with a root mean square of 2.23. On their own k-mesh, these sums have 0.27 states per eV and atom at the Fermi level.", "The resistivity times λ is 20.6 × 10⁻¹⁶ Ω m² along b, 76.5 along a and 174 normal to the ab plane, with a harmonic mean of 44.5."]}, "run_times": {"this_property": ["r²SCAN+rVV10 single point with band energies, 22 runs (10 atoms, 200 k-points): from 20 s (bands at 262 k-points) to 84 s (bands at 1,602 k-points) on 16 vCPUs (AMD EPYC), summing to 17 min.", "BoltzTraP2, band interpolation and Boltzmann transport, 4 runs (10 atoms, 6 bands): from 3 s (82 irreducible k-points) to 15 s (1,968 irreducible k-points) on 4 vCPUs (AMD EPYC), summing to 25 s.", "BoltzTraP2, band interpolation and Boltzmann transport, 2 runs (10 atoms, 6 bands): 71 s (4,978 irreducible k-points) and 9.8 min (14,418 irreducible k-points) on 32 vCPUs.", "Together these used 10 vCPU-hours."]}}